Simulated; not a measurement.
{"formula": "TlGdMnS3", "space_group": "Cmcm", "property": "effective masses", "method": {"name": "r²SCAN+rVV10 without spin–orbit coupling or phonons, as the bare bands' conductivity masses, averaged over each edge's carriers at 300 K", "program": "The DFT code and BoltzTraP2 26.3.1"}, "notes": ["A carrier's mass is the harmonic mean over directions.", "The distance to the next band is the least at one k-point, among the states within 0.1 eV of the edge.", "The masses are averaged over magnetic domains.", "The moments are held in their order, which a real crystal may have lost at 300 K. Another order, even of nearly the same energy, can halve or double a heavy mass.", "The remaining notes are on the crystal's structure and ground state.", "Without a U, the gap in r²SCAN+rVV10 of a compound with moments on an open d shell can be several times too narrow.", "r²SCAN+rVV10 can choose the wrong magnetic order, or give one to a crystal that really has none."], "caution": "Some of these results are doubtful; see the notes after them.", "structure": {"cell": {"a": 4.023, "b": 13.741, "c": 10.747}, "sites": [["Tl", "4c", 0, 0.2577, 0.25], ["Gd", "4a", 0, 0, 0], ["Mn", "4c", 0, 0.544, 0.25], ["S", "4c", 0, 0.9447, 0.25], ["S", "8f", 0, 0.3706, 0.5611]], "relaxed_in": "r²SCAN+rVV10", "starting_structure": "a calculated one from the Open Quantum Materials Database"}, "values": {"electron_mass_mₑ": 3.7, "electron_masses_by_direction_mₑ": {"along c": 2.3, "along a": 3.3, "along b": 16}, "electron_density_of_states_mass_mₑ": 4.4, "effective_density_of_conduction_states_at_300_K_per_cm3": 2.3e+20, "distance_to_the_next_conduction_band_of_its_spin_eV": 0.08, "hole_mass_mₑ": 1.6, "hole_masses_by_direction_mₑ": {"along b": 1.3, "along a": 1.5, "along c": 2.0}, "hole_density_of_states_mass_mₑ": 2.7, "effective_density_of_valence_states_at_300_K_per_cm3": 1.1e+20, "distance_to_the_next_valence_band_of_its_spin_eV": 0.13}, "ground_state": {"method": "r²SCAN+rVV10", "program": "dft", "energy_above_hull_meV_per_atom": 48, "magnetic_order": "antiferromagnetic"}, "notes_on_the_results": {"notes": ["The magnetic cell is twice as large as the crystal's primitive cell. That folds the bands, so the next band can be the same one, brought from another wavevector."], "on_the_method": {"known_error": "We have no test on magnets or on bands as narrow as its electrons', whose masses depend strongly on the functional, and whose real carriers often hop as small polarons."}}, "run_times": {"this_property": ["r²SCAN+rVV10 single point with band energies, 7 runs (24 atoms, 72 k-points, spin-polarised): from 47 s (bands at 1 k-point) to 9.5 min (bands at 320 k-points) on 16 vCPUs, summing to 30 min.", "BoltzTraP2, band interpolation and Boltzmann transport (24 atoms, 18 bands, 667 irreducible k-points): 19 s on 4 vCPUs (AMD EPYC).", "Together these used 8.1 vCPU-hours."]}}